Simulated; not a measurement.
{"formula": "Sr3Ge2B6O16", "space_group": "P-1", "property": "point defect", "of": {"defect": "Ge vacancy"}, "method": {"name": "r²SCAN supercell at one k-point, searched from several starting structures in PBEsol, corrected for its size, and set against HSE06's band edges", "program": "VASP 6.6.1, with our DFT code for the band edges and the permittivity, and pydefect 0.10.1 for the correction"}, "notes": ["Charges from +4 to −4 were calculated, in a supercell of 108 atoms whose images lie 10.2 Å apart. There, at one mean-value k-point, away from Γ, VASP relaxed 76 defect structures with PBEsol, and then, with r²SCAN, the best at each charge that the defect held. A relaxation stops, often at its first step in the second functional, once it is predicted to gain under 4 meV more in the first or 8 meV in the second, and that gain is counted. One that runs out of steps may have up to 50 meV left. The size correction (after Kumagai and Oba) uses a static permittivity of 7.4 to 9.2 by axis.", "Only the nearest neighbours are listed, so longer bonds may be left out.", "The remaining notes are on the crystal's structure and ground state.", "The gap in r²SCAN is typically 20 to 30% too narrow, by our tests."], "caution": "Some of these results are doubtful; see the notes after them.", "values": {"stable_charges": null, "transition_levels": null, "formation_energy_with_fermi_level_at_valence_band_top_eV": null, "formation_energy_with_fermi_level_in_mid_gap_eV": null}, "structure": {"cell": {"a": 5.005, "b": 7.343, "c": 8.483, "alpha": 76.49, "beta": 77.2, "gamma": 89.74}, "sites": [["Sr", "1a", 0, 0, 0], ["Sr", "2i", 0.0967, 0.593, 0.7575], ["Ge", "2i", 0.2991, 0.1856, 0.553], ["B", "2i", 0.2707, 0.7422, 0.3042], ["B", "2i", 0.46, 0.3117, 0.9606], ["B", "2i", 0.4611, 0.0903, 0.2409], ["O", "2i", 0.0293, 0.3074, 0.6406], ["O", "2i", 0.1869, 0.3216, 0.9883], ["O", "2i", 0.266, 0.1827, 0.3535], ["O", "2i", 0.2935, 0.9639, 0.6885], ["O", "2i", 0.3312, 0.9347, 0.2043], ["O", "2i", 0.3748, 0.6112, 0.1974], ["O", "2i", 0.3871, 0.704, 0.454], ["O", "2i", 0.409, 0.7719, 0.9147]], "relaxed_in": "r²SCAN", "starting_structure": "a measured one from the Crystallography Open Database"}, "ground_state": {"method": "r²SCAN", "program": "our DFT code", "energy_above_hull_meV_per_atom": 0, "magnetic_order": "none"}, "notes_on_the_results": {"notes": ["The band edges are HSE06's, by our DFT code, 6.6 eV apart. Aligned by the mean electrostatic potential, HSE06's valence-band top lies 0.87 eV below r²SCAN's, and its conduction-band bottom 0.36 eV above r²SCAN's, whose gap is 5.38 eV with the supercell's settings. Unless it is said below, a deep level stays put while those edges move, so its depth changes by that edge's shift.", "The defect's levels aren't settled, since at a charge of +4, +3, +2, −2 and −3 a run didn't finish or didn't settle.", "The study goes on without counting those runs of the defect, so none of the numbers below is settled. As the Fermi level rises through the gap, the defect's charge goes from +3 to +2, then +1, then −1, then −2, then −3, then −4. (+3/+2) lies 0.53 eV above the valence-band top and 6.08 eV below the conduction-band bottom. (+2/+1) lies 1.28 eV above the valence-band top and 5.32 eV below the conduction-band bottom. (+1/−1) lies 2.52 eV above the valence-band top and 4.09 eV below the conduction-band bottom. It takes more than one electron at once (negative U), and there the charge 0 lies 0.13 eV higher. (−1/−2) lies 2.90 eV above the valence-band top and 3.71 eV below the conduction-band bottom. (−2/−3) lies 3.64 eV above the valence-band top and 2.97 eV below the conduction-band bottom. (−3/−4) lies 3.69 eV above the valence-band top and 2.92 eV below the conduction-band bottom.", "At a charge of −4, its 4 nearest O (at first 1.75 Å away) move by 0.1 to 0.6 Å outwards. At a charge of −3, with one unpaired electron and 73% of the atoms' spin on one O, its 4 nearest O (at first 1.75 Å away) move by 0.1 to 0.4 Å outwards. At a charge of −2, its 4 nearest O (at first 1.75 Å away) move by up to 0.2 Å outwards and 0.3 Å inwards, and two O have formed a bond of 1.48 Å. At a charge of −1, with one unpaired electron and 69% of the atoms' spin on one O, its 4 nearest O (at first 1.75 Å away) move by up to 0.2 Å outwards and 0.3 Å inwards, and two O have formed a bond of 1.48 Å. At a charge of +1, with one unpaired electron and 95% of the atoms' spin on two O, one O atom nearby moves 1.4 Å, and then has 1 O at 1.32 Å, while one other O atom moves 0.8 Å, and 4 atoms have between them formed 2 O–O bonds of 1.32 to 1.48 Å.", "Formation energy, not settled: 4.50 eV with the Fermi level in mid-gap (1.36 eV at the valence-band top and −7.99 eV at the conduction-band bottom), under the conditions of growth that favour the defect most, with a chemical potential, counted from the element at 0 K, of −3.53 eV for Ge, in equilibrium with O₂ gas at 1000 K and 1 bar and solid SrB₂O₄ from the Materials Project. Under the conditions that favour it least, it costs 3.53 eV more. Where the energy is below zero, the defect would form until it had moved the Fermi level.", "At a charge of −3 the defect can capture a hole from the valence-band top, which frees 3.64 eV. Its luminescence isn't settled, since its levels aren't, so these numbers are only for information. The atoms then move, by 9.8 amu^½ Å in mass-weighted distance, and give 2.27 eV to phonons, so the emission peaks at 1.37 eV. Of that relaxation, 0.38 eV is the correction for the cell's size, mostly for the ions' polarisation beyond it. The motion and its forces are only those within the cell. By the forces that set off that motion, the phonons' mean energy is 32 meV, and so the Huang–Rhys factor is 72. That makes the band 0.63 eV wide at half its height in the cold, and 0.86 eV at 300 K. The two states' parabolas cross 0.21 eV up, which is the classical barrier to capture without light. Any error in HSE06's gap passes into these energies.", "At a charge of +4, +3, +2, 0, −2 and −3 at least one starting structure didn't settle, or rearranged the whole cell, and is left out. At a charge of −2 or above, the vacancy's holes can bond the anions around it in many ways. So further starting structures brought those anions together, or moved one towards the empty site. The most promising new structures, if any, were also relaxed in r²SCAN, and count where it finds them clearly lower. A still lower one isn't ruled out."], "on_the_method": {"known_error": "This sort of defect wasn't checked systematically, but donors' levels deeper than 0.1 eV were 0.4 eV from measured ones on average, and anion vacancies' 0.6 eV; formation energies were 0.5 eV off for Schottky and Frenkel pairs, nearly all in halides, and a like calculation of neutral oxygen vacancies was 0.8 eV off."}}, "run_times": {"this_property": ["Our DFT code, r²SCAN single point (27 atoms, 36 k-points): 20 s on 4 vCPUs (Intel Xeon).", "Our DFT code, HSE06 single point with band energies (27 atoms, 24 k-points, bands at 1 k-point): 2.9 min on 16 vCPUs (Intel Xeon).", "Our DFT code, r²SCAN single point with band energies (27 atoms, 72 k-points, bands at 4 k-points): 16 s on 16 vCPUs (Intel Xeon).", "Our DFT code, r²SCAN DFPT Γ-point phonons, permittivity and Born charges with their ground state (27 atoms, 36 k-points, further k-points of its own for the field's response): 73 s on 16 vCPUs (AMD EPYC).", "pydefect, finite-size charge corrections, 63 runs: 2 to 4 s each on 4 vCPUs, summing to 2.6 min.", "Its runs, timed or not, include those on the perfect crystal, and any on an element, but not those behind its hull of competing phases."]}}